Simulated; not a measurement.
{"formula": "Sr2Sn", "space_group": "Pnma", "property": "self-trapping of a carrier as a small polaron", "of": {"carrier": "electron"}, "method": {"name": "r²SCAN supercell at one k-point, searched from several distortions in PBEsol, with the carrier's self-interaction avoided by taking its energy from an orbital of the distorted, neutral cell and its forces from a run with a twentieth of it", "program": "VASP 6.6.1, with our DFT code for the permittivities", "known_error": "In 34 cases in oxides and halides, of which only three were free holes, it agreed with measurement on whether a carrier traps itself."}, "notes": ["A starting distortion around a single atom was calculated for Sr, and for no other element.", "The values leave out spin–orbit coupling."], "caution": "The crystal's structure or ground state is in some doubt; see the notes after the results.", "structure": {"cell": {"a": 8.462, "b": 5.377, "c": 10.102}, "sites": [["Sr", "4c", 0.0205, 0.25, 0.1793], ["Sr", "4c", 0.1544, 0.25, 0.5745], ["Sn", "4c", 0.2518, 0.25, 0.8941]], "relaxed_in": "r²SCAN", "starting_structure": "a measured one from the Crystallography Open Database"}, "values": {"trapping_energy_eV": 0.0}, "ground_state": {"method": "r²SCAN", "program": "our DFT code", "energy_above_hull_meV_per_atom": 0, "magnetic_order": "none"}, "notes_on_the_results": {"notes": ["The supercell has 48 atoms, and its images lie 13.2 Å apart. In that cell, at one mean-value k-point, away from Γ, VASP relaxed three starting distortions with PBEsol, in which none bound the electron, and then the likeliest of them with r²SCAN. In r²SCAN, at that k-point, the undistorted cell's lowest empty orbital is 83% on Sr and 17% on Sn, counting only what lies within spheres about the atoms, which would miss much of it if it is s-like.", "No self-trapped electron was found. From the likeliest starting structure it spread too far to count as localised in both functionals, even when the forces that it exerts on the atoms were artificially increased. So the trapping energy is given as 0. A large polaron, wider than the cell, isn't ruled out.", "The remaining notes are on the crystal's structure and ground state.", "Learned potentials relaxed some other structures of this formula and put them higher, and DFT didn't calculate them, so one may still be lower.", "At its size, the gap in r²SCAN is typically 20 to 40% too narrow, by our tests, and can be under half the real one."]}, "run_times": {"this_property": ["Our DFT code, r²SCAN single point, 2 runs (12 atoms): 14 s (24 k-points) and 25 s (90 k-points) on 4 vCPUs (Intel Xeon).", "Our DFT code, r²SCAN DFPT permittivity and Born charges with their ground state (12 atoms, 24 k-points): 2.7 min on 16 vCPUs (AMD EPYC).", "Our DFT code, r²SCAN DFPT Γ-point phonons with their ground state (12 atoms, 24 k-points): 6.1 min on 16 vCPUs (AMD EPYC)."]}}